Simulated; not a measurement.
{"material": "I4/mmm TaNi₂(001) on Fddd TiSi₂(111)", "family": "joints between two conductors", "design": {"substrate": "TiSi2", "film": "TaNi2", "fit": 1}, "method": "One abrupt interface between two stoichiometric slabs in vacuum, at 0 K, with the film strained to the substrate. Indices are on the axes of each space group's standard setting. Each crystal was relaxed beforehand in r²SCAN+rVV10 in VASP. The learned potential PET-MAD ranked its faces and endings, and with D3 chose the arrangement, and but for magnetic metals and some other magnets set the film's thinning and inner displacements and each slab's far face, which DFT holds as they are. r²SCAN+rVV10 in our DFT code (PAW, 480 eV, dipole correction) relaxed up to 6 Å on each side of the interface, and the same atoms of each slab alone, for up to three pairs of endings. The values are those of the pair with the highest work of separation less the cost of its two cuts, which is the potential's less what the bare slabs gain in DFT.", "check_against_measurements": {"summary": "The works were compared with published values for 30 pairs. The 6 pairs of solid elements, whose values rest on estimated surface energies, were 0.27 J/m² off (root mean square), but the 24 of a metal on a carbide, nitride or boride, mostly measured as liquid drops and then raised by 28% (the median by which the solid metals' calculated surface energies exceed their liquids' measured surface tensions), were 1.3 J/m² too high on average, and their differences hardly beat predicting none (1.15 against 1.26 J/m²). The work functions of 41 faces, nearly all of elements, were 0.31 eV off, and 0.11 eV too low on average. Works between other compounds, and the distance, are unchecked. About a fifth of the library was added after this comparison: most of its magnets, ordered alloys and semimetals, every crystal of over 24 atoms, and those with Pr, Nd or a noble gas.", "properties": {"work of separation": {"bar": "missed, with an error in a change of 1.18 J/m², against a bar of 0.45 and 1.44 for predicting no change", "least_change_taken_as_resolved": "1.45 J/m²"}, "contact potential": {"bar": "missed, with an error in a change of 0.41 eV, against a bar of 0.30 and 0.82 for predicting no change", "least_change_taken_as_resolved": "0.45 eV"}}}, "warnings": ["Nothing tests how far the two crystals would react in time, or whether this interface could be grown. Other faces, endings or oxygen contents can give very different values."], "caution": "Some of these results are doubtful; see the notes after them.", "substrate": {"formula": "TiSi2", "space_group": "Fddd", "lattice_lengths_A": [4.777, 8.226, 8.508], "face": "(111)", "cells_in_the_ending": 1, "outer_planes_before_relaxing": "Si, Si at 0.9 Å, Ti at 1.3 Å, Ti at 2.2 Å (the cut goes through a plane of Si₂, and leaves it partly filled, with Si)", "on_the_relaxed_bare_face": "each element's outermost atom lies at a depth of 0.0 Å for Si and 1.0 Å for Ti", "bare_work_function_eV": 4.58}, "film": {"formula": "TaNi2", "space_group": "I4/mmm", "lattice_lengths_A": [3.135, 3.135, 7.807], "face": "(001)", "cells_in_the_ending": 1, "outer_planes_before_relaxing": "Ni, Ta at 1.3 Å, Ni at 2.6 Å", "on_the_relaxed_bare_face": "each element's outermost atom lies at a depth of 0.0 Å for Ni and 1.2 Å for Ta", "note": "The lattice lengths are the unstrained crystal's, and the bare levels the strained film's.", "bare_work_function_eV": 5.22}, "fit": "9 cells of TaNi₂(001) on 4 of TiSi₂(111), with [010] along [1-21], in 90.0 Å² and 177 atoms; the film is strained by +4.2% and −2.4% in the plane and −0.2% along its normal", "values": {"work_of_separation_J_per_m2": 4.19, "shortest_distance_across_A": 2.16, "contact_potential_eV": 0.63}, "standard_errors": {}, "definitions": {"work_of_separation_J_per_m2": "The energy to part the interface into two relaxed slabs, with the film still strained.", "shortest_distance_across_A": "The shortest distance between an atom of the substrate and one of the film.", "contact_potential_eV": "The film's work function less the substrate's, on the bare faces that join."}, "search": ["the learned potential PET-MAD, with D3's dispersion, relaxed 32 placings, and has a work of separation of 4.62 J/m² for this one", "TiSi₂ ends, before relaxing and in one cell of its face, in Si, Si at 0.9 Å, Ti at 1.3 Å, Ti at 2.2 Å (the cut goes through a plane of Si₂, and leaves it partly filled, with Si)", "TaNi₂ ends, before relaxing and in one cell of its face, in Ni, Ta at 1.3 Å, Ni at 2.6 Å"], "other_endings": [], "bonding": "shortest distance across 2.16 Å (Ni–Si, the film's atom first); contacts within 1.17 times their covalent radii and 0.7 Å of both atoms' shortest: Ni–Si 24.5 per nm² at 2.16–2.57 Å, Ni–Ti 8.9 per nm² at 2.50–2.92 Å, Ta–Si 8.9 per nm² at 2.63–2.87 Å, Ta–Ti 1.1 per nm² at 3.25 Å", "structure": {"cell_A": [[8.313, -4.729, 0.0], [2.399, 9.458, 0.0], [0.0, 0.0, 38.4]], "symbols": "Si Si Ti Ti Si Si Si Si Ti Ti Si Si Si Si Ti Ti Si Si Si Si Ti Ti Si Si Si Si Ti Ti Si Si Si Si Ti Ti Si Si Si Si Ti Ti Si Si Si Si Ti Ti Si Si Si Si Ti Ti Si Si Si Si Ti Ti Si Si Si Si Ti Ti Si Si Si Si Ti Ti Si Si Si Si Ti Ti Si Si Si Si Ti Ti Si Si Si Si Ti Ti Si Si Si Si Ti Ti Si Si Ni Ta Ni Ni Ta Ni Ni Ta Ni Ni Ta Ni Ni Ta Ni Ni Ta Ni Ni Ta Ni Ni Ta Ni Ni Ta Ni Ni Ta Ni Ni Ta Ni Ni Ta Ni Ni Ta Ni Ni Ta Ni Ni Ta Ni Ni Ta Ni Ni Ta Ni Ni Ta Ni Ni Ta Ni Ni Ta Ni Ni Ta Ni Ni Ta Ni Ni Ta Ni Ni Ta Ni Ni Ta Ni Ni Ta Ni Ni Ta Ni", "substrate_atoms": 96, "positions_from_the_learned_potential_A": [[2.39, -0.76, 6.58], [4.89, 2.03, 7.16], [1.26, 4.31, 7.5], [2.44, 1.54, 8.3], [3.68, 3.76, 8.91], [4.85, 0.94, 9.65], [1.22, 3.17, 9.92], [2.37, 0.41, 10.89], [3.63, 2.58, 11.2], [1.24, 4.51, 12.11], [1.26, 1.99, 12.43], [3.64, 3.9, 13.36], [3.58, 1.4, 13.64], [1.2, 3.32, 14.57], [1.22, 0.79, 14.9], [3.58, 2.73, 15.8], [3.63, 0.2, 16.13], [1.23, 2.14, 17.05], [2.38, 4.36, 17.36], [3.49, 1.61, 18.15], [4.77, 3.8, 18.62], [1.14, 1.11, 19.45], [2.63, 3.2, 20.08], [3.57, 0.95, 20.48], [3.59, 3.97, 6.58], [6.09, 6.76, 7.16], [2.46, 9.04, 7.5], [3.64, 6.27, 8.3], [2.48, -0.97, 8.91], [6.04, 5.67, 9.65], [2.42, 7.9, 9.92], [3.57, 5.14, 10.89], [4.83, 7.31, 11.2], [2.44, 9.24, 12.11], [2.46, 6.72, 12.43], [2.44, -0.83, 13.36], [4.78, 6.13, 13.64], [2.4, 8.04, 14.57], [2.42, 5.52, 14.9], [4.8, 7.46, 15.82], [4.84, 4.91, 16.08], [2.46, 6.84, 17.06], [1.13, -0.35, 17.33], [4.77, 6.27, 18.12], [3.57, -0.92, 18.6], [2.55, 5.68, 19.5], [3.21, 8.14, 19.82], [5.18, 6.9, 20.4], [7.15, -0.76, 6.58], [9.65, 2.03, 7.16], [6.02, 4.31, 7.5], [7.19, 1.54, 8.3], [8.44, 3.76, 8.91], [9.6, 0.94, 9.65], [5.97, 3.17, 9.92], [7.13, 0.41, 10.89], [8.39, 2.58, 11.2], [6.0, 4.51, 12.11], [6.02, 1.99, 12.43], [8.4, 3.9, 13.36], [8.33, 1.4, 13.64], [5.96, 3.32, 14.57], [5.98, 0.79, 14.9], [8.35, 2.71, 15.82], [8.41, 0.14, 16.07], [5.95, 2.12, 17.09], [7.07, 4.34, 17.32], [8.16, 1.44, 18.03], [9.41, 3.67, 18.49], [5.92, 0.8, 19.49], [6.54, 3.24, 20.28], [8.5, 1.41, 20.29], [8.35, 3.97, 6.58], [8.45, -2.7, 7.16], [4.82, -0.42, 7.5], [5.99, -3.19, 8.3], [7.24, -0.97, 8.91], [8.4, -3.79, 9.65], [4.78, -1.56, 9.92], [8.33, 5.14, 10.89], [7.19, -2.15, 11.2], [4.8, -0.22, 12.11], [4.82, -2.74, 12.43], [7.2, -0.83, 13.36], [7.13, -3.33, 13.64], [4.76, -1.41, 14.57], [7.18, 5.52, 14.9], [7.15, -2.02, 15.8], [9.58, 4.91, 16.1], [4.81, -2.62, 17.08], [5.94, -0.43, 17.34], [7.06, -3.17, 18.17], [8.43, -1.0, 18.71], [7.19, 5.63, 19.48], [6.45, -1.83, 20.15], [9.53, 5.18, 20.45], [7.88, -3.11, 31.82], [2.49, 8.97, 30.61], [7.89, -3.11, 29.26], [2.5, 8.98, 28.0], [7.89, -3.11, 26.7], [7.35, -1.0, 25.42], [7.97, -3.0, 24.04], [2.51, 9.06, 22.72], [8.16, -2.69, 21.5], [1.29, 4.25, 31.82], [1.81, 2.14, 30.61], [1.3, 4.25, 29.26], [1.82, 2.15, 28.0], [1.3, 4.25, 26.7], [9.13, 1.62, 25.39], [1.14, 4.1, 24.01], [2.01, 2.04, 22.62], [1.09, 4.24, 21.4], [3.01, 6.87, 31.82], [3.54, 4.77, 30.61], [3.02, 6.88, 29.26], [3.54, 4.78, 28.0], [3.02, 6.88, 26.7], [2.5, 9.03, 25.39], [3.11, 6.93, 24.15], [3.39, 4.63, 22.77], [3.28, 6.84, 21.69], [5.11, -1.53, 31.82], [8.03, 5.82, 30.61], [5.12, -1.53, 29.26], [8.04, 5.83, 28.0], [5.12, -1.53, 26.7], [4.51, 0.54, 25.4], [5.19, -1.52, 24.09], [8.1, 5.94, 22.59], [4.6, -1.28, 21.14], [6.83, 1.09, 31.82], [7.36, -1.01, 30.61], [6.84, 1.1, 29.26], [7.36, -1.0, 28.0], [6.84, 1.1, 26.7], [6.43, 3.24, 25.49], [6.83, 1.14, 24.19], [7.22, -0.88, 22.77], [6.83, 1.39, 21.73], [8.56, 3.72, 31.82], [9.08, 1.62, 30.61], [8.56, 3.72, 29.26], [9.09, 1.62, 28.0], [8.57, 3.72, 26.7], [7.92, 5.79, 25.3], [8.74, 3.81, 24.04], [9.19, 1.6, 22.9], [8.48, 3.5, 21.39], [2.34, 0.04, 31.82], [5.26, 7.4, 30.61], [2.35, 0.05, 29.26], [5.27, 7.4, 28.0], [2.35, 0.05, 26.7], [1.97, 2.15, 25.32], [2.26, -0.05, 24.06], [5.38, 7.25, 23.02], [2.26, -0.49, 21.41], [4.06, 2.67, 31.82], [4.59, 0.57, 30.61], [4.07, 2.67, 29.26], [4.59, 0.57, 28.0], [4.07, 2.67, 26.7], [3.32, 4.72, 25.37], [4.26, 2.72, 24.11], [4.59, 0.58, 22.87], [4.56, 2.72, 21.41], [5.78, 5.3, 31.82], [6.31, 3.19, 30.61], [5.79, 5.3, 29.26], [6.32, 3.2, 28.0], [5.79, 5.3, 26.7], [5.37, 7.43, 25.47], [5.46, 5.18, 24.21], [6.46, 3.35, 23.04], [5.51, 5.04, 21.49]], "relaxed_positions_A": [[2.39, -0.76, 6.58], [4.89, 2.03, 7.16], [1.26, 4.31, 7.5], [2.44, 1.54, 8.3], [3.68, 3.76, 8.91], [4.85, 0.94, 9.65], [1.22, 3.17, 9.92], [2.37, 0.41, 10.89], [3.63, 2.58, 11.2], [1.24, 4.51, 12.11], [1.26, 1.99, 12.43], [3.64, 3.9, 13.36], [3.58, 1.4, 13.64], [1.2, 3.32, 14.57], [1.22, 0.79, 14.9], [3.57, 2.73, 15.82], [3.64, 0.2, 16.15], [1.23, 2.17, 17.06], [2.38, 4.38, 17.38], [3.49, 1.62, 18.19], [4.78, 3.79, 18.66], [1.12, 1.12, 19.52], [2.63, 3.22, 20.14], [3.54, 0.96, 20.52], [3.59, 3.97, 6.58], [6.09, 6.76, 7.16], [2.46, 9.04, 7.5], [3.64, 6.27, 8.3], [2.48, -0.97, 8.91], [6.04, 5.67, 9.65], [2.42, 7.9, 9.92], [3.57, 5.14, 10.89], [4.83, 7.31, 11.2], [2.44, 9.24, 12.11], [2.46, 6.72, 12.43], [2.44, -0.83, 13.36], [4.78, 6.13, 13.64], [2.4, 8.04, 14.57], [2.42, 5.52, 14.9], [4.78, 7.47, 15.83], [4.83, 4.92, 16.1], [2.46, 6.85, 17.07], [1.15, -0.35, 17.37], [4.77, 6.27, 18.14], [3.57, -0.92, 18.65], [2.53, 5.71, 19.56], [3.2, 8.17, 19.89], [5.17, 6.89, 20.43], [7.15, -0.76, 6.58], [9.65, 2.03, 7.16], [6.02, 4.31, 7.5], [7.19, 1.54, 8.3], [8.44, 3.76, 8.91], [9.6, 0.94, 9.65], [5.97, 3.17, 9.92], [7.13, 0.41, 10.89], [8.39, 2.58, 11.2], [6.0, 4.51, 12.11], [6.02, 1.99, 12.43], [8.4, 3.9, 13.36], [8.33, 1.4, 13.64], [5.96, 3.32, 14.57], [5.98, 0.79, 14.9], [8.34, 2.71, 15.83], [8.4, 0.15, 16.1], [5.95, 2.12, 17.1], [7.09, 4.34, 17.35], [8.2, 1.45, 18.07], [9.43, 3.68, 18.52], [5.91, 0.8, 19.54], [6.55, 3.25, 20.33], [8.45, 1.31, 20.35], [8.35, 3.97, 6.58], [8.45, -2.7, 7.16], [4.82, -0.42, 7.5], [5.99, -3.19, 8.3], [7.24, -0.97, 8.91], [8.4, -3.79, 9.65], [4.78, -1.56, 9.92], [8.33, 5.14, 10.89], [7.19, -2.15, 11.2], [4.8, -0.22, 12.11], [4.82, -2.74, 12.43], [7.2, -0.83, 13.36], [7.13, -3.33, 13.64], [4.76, -1.41, 14.57], [7.18, 5.52, 14.9], [7.13, -2.02, 15.8], [9.57, 4.92, 16.12], [4.81, -2.61, 17.1], [5.94, -0.43, 17.36], [7.07, -3.18, 18.2], [8.41, -1.0, 18.73], [7.19, 5.63, 19.51], [6.43, -1.83, 20.17], [9.52, 5.18, 20.49], [7.86, -3.13, 31.87], [2.47, 8.96, 30.65], [7.87, -3.12, 29.31], [2.48, 8.96, 28.05], [7.87, -3.12, 26.74], [7.32, -1.01, 25.46], [7.91, -3.02, 24.09], [2.52, 9.1, 22.77], [8.14, -2.67, 21.53], [1.27, 4.23, 31.87], [1.79, 2.13, 30.65], [1.28, 4.23, 29.31], [1.8, 2.13, 28.05], [1.28, 4.23, 26.74], [9.1, 1.6, 25.44], [1.09, 4.1, 24.08], [2.01, 2.02, 22.66], [1.07, 4.19, 21.44], [2.99, 6.86, 31.87], [3.52, 4.75, 30.65], [3.0, 6.86, 29.31], [3.52, 4.76, 28.05], [3.0, 6.86, 26.74], [2.51, 9.02, 25.44], [3.11, 6.92, 24.2], [3.35, 4.59, 22.8], [3.26, 6.85, 21.75], [5.09, -1.55, 31.87], [8.01, 5.8, 30.65], [5.1, -1.55, 29.31], [8.02, 5.81, 28.05], [5.1, -1.55, 26.74], [4.5, 0.53, 25.45], [5.18, -1.54, 24.16], [8.11, 5.92, 22.61], [4.6, -1.29, 21.17], [6.81, 1.08, 31.87], [7.34, -1.03, 30.65], [6.82, 1.08, 29.31], [7.34, -1.02, 28.05], [6.82, 1.08, 26.74], [6.41, 3.22, 25.53], [6.8, 1.13, 24.24], [7.19, -0.89, 22.82], [6.79, 1.4, 21.79], [8.54, 3.7, 31.87], [9.06, 1.6, 30.65], [8.54, 3.71, 29.31], [9.07, 1.61, 28.05], [8.55, 3.71, 26.74], [7.9, 5.75, 25.33], [8.77, 3.77, 24.09], [9.21, 1.57, 22.95], [8.53, 3.43, 21.41], [2.32, 0.03, 31.87], [5.24, 7.38, 30.65], [2.33, 0.03, 29.31], [5.25, 7.39, 28.05], [2.33, 0.03, 26.74], [1.95, 2.13, 25.36], [2.27, -0.08, 24.13], [5.39, 7.22, 23.06], [2.27, -0.51, 21.46], [4.04, 2.65, 31.87], [4.57, 0.55, 30.65], [4.05, 2.66, 29.31], [4.57, 0.56, 28.05], [4.05, 2.66, 26.74], [3.3, 4.69, 25.4], [4.29, 2.69, 24.18], [4.58, 0.56, 22.9], [4.58, 2.71, 21.45], [5.76, 5.28, 31.87], [6.29, 3.18, 30.65], [5.77, 5.28, 29.31], [6.3, 3.18, 28.05], [5.77, 5.28, 26.74], [5.32, 7.4, 25.51], [5.43, 5.18, 24.28], [6.5, 3.39, 23.09], [5.46, 5.02, 21.53]], "largest_force_eV_per_A": 0.038}, "notes_on_the_results": {"warnings": ["The joined cell has rearranged, moving an atom of Si in TiSi₂ by 1.9 Å, and another search could end elsewhere."]}, "run_times": ["structure search with the learned potential PET-MAD and D3 (177 atoms): 303 s on 16 vCPUs (AMD EPYC).", "r²SCAN+rVV10 relaxation of a slab in our DFT code, 3 runs (81 to 177 atoms): 97 to 367 s each on 16 vCPUs (AMD EPYC).", "r²SCAN+rVV10 single point of a slab in our DFT code, 3 runs (81 to 177 atoms): 54 to 409 s each on 16 vCPUs (AMD EPYC, Intel Xeon)."]}